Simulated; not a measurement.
{"property": "migration barrier, by several methods", "host": "Si2N2O", "host_structure": "orthorhombic", "defect": "interstitial P", "charge": 1, "unpaired_electrons": 0, "definition": "The highest point of the lowest path that was found on which the guest can travel without end in at least one direction, counted from the defect's lowest form (a form is a relaxed local minimum), at a fixed charge and spin. As for diffusion in equilibrium, the path needn't pass through that form, though a guest that starts there has to get out of it first. The guest may take a host atom's site while that atom stays beside it (within 3.3 Å for the lowest form, unless the path has a lower one, and about 4.7 Å on the way, or 0.3 Å more in the larger cell). It leaves out the energy to form the defect, and any trapping at others. That path is r²SCAN's, for travel along [0 0 1]. A rough first look in r²SCAN tried the charges +5, +3, +1 and −1, and set aside +5, for which it had no lowest form that held its carriers. This one was taken as the lowest of the rest over part of the gap. It needn't be the stable one at a given Fermi level.", "in_every_method": "The structures are r²SCAN's, in fixed supercells on the host's r²SCAN lattice, and the other methods' values are at those. A method shares the doubts of those that it builds on. There is no zero-point, thermal or spin–orbit term, and the two functionals have no added dispersion term. The values are for supercells with no spin polarisation, and a state with opposite moments on two parts of the defect can be lower. A charged cell has a uniform background, and no correction, which would nearly cancel in a barrier.", "check_against_measurements": "The only measured barriers of interstitials in oxides were of H, Li and He in TiO₂, SnO₂ and In₂O₃. The methods agreed far better with each other than with those. The search can miss a lower form or path, which no later method would mend, and a measured barrier can include trapping or be along a harder direction.", "methods": [{"method": "r²SCAN", "program": "dft", "how": "Plane-wave PAW DFT, on the host's r²SCAN lattice, with the supercell fixed and all atoms free. Forms were relaxed from many starts and joined by climbing-image elastic bands, in r²SCAN at 420 eV, in 80 sites with one mean-value k-point. The search then went on from its low forms and hops in 240 sites with the Γ point. In all it took 196 relaxations and 164 bands in r²SCAN. r²SCAN's barrier is from single points on the deciding structures, at 520 eV with one mean-value k-point. Those runs were made earlier, and aren't among the times below.", "known_error": "It missed 5 measured barriers in oxides by 0.42 eV on average (at worst 1.16 too low).", "barrier_eV": 0.94}, {"method": "HSE06", "program": "dft", "how": "r²SCAN's value, plus the change from r²SCAN to HSE06 in self-consistent single points, in 80 sites at 520 eV with one mean-value k-point.", "known_error": "It missed 5 measured barriers in oxides by 0.44 eV on average (at worst 1.17 too low).", "barrier_eV": 0.97}, {"method": "RPA+ on r²SCAN's orbitals", "program": "dft", "how": "r²SCAN's value, plus the change from r²SCAN to exact exchange with random-phase correlation and a local short-range correction, evaluated once on r²SCAN's orbitals. That is for the whole cell of 80 sites at 500 eV, without the cores' correlation, at the one k-point (½, ½, 0).", "known_error": "It missed 5 measured barriers in oxides by 0.47 eV on average (at worst 1.16 too low). Another k-point moved its change by up to 0.24 eV in a test with a small gap, and by 0.03 or less in four others.", "barrier_eV": 0.98, "each_run_with_its_scf": ["7.5 minutes on 32 vCPUs, with 16 GiB", "7.7 minutes on 32 vCPUs, with 16 GiB"]}, {"method": "RPA+ on HSE06's orbitals", "program": "dft", "how": "HSE06's value, plus the change from HSE06 to exact exchange with random-phase correlation and a local short-range correction, evaluated once on HSE06's orbitals. That is for the whole cell of 80 sites at 500 eV, without the cores' correlation, at the one k-point (½, ½, 0).", "known_error": "It missed 5 measured barriers in oxides by 0.47 eV on average (at worst 1.16 too low). Other k-points moved its change by up to 0.05 eV in five hops in Si and Ge.", "barrier_eV": 0.99, "each_run_with_its_scf": ["9.8 minutes on 32 vCPUs, with 24 GiB", "10.6 minutes on 32 vCPUs, with 24 GiB"]}, {"method": "CCSD(T) embedded in RPA+", "program": "dft", "how": "The value in RPA+ on HSE06's orbitals, plus the change when coupled cluster with singles, doubles and perturbative triples replaces it for 60 electrons on and around 1 P, 4 N, 3 O and 6 Si, in the same cell and at the same k-point. It keeps about 8 to 11 virtual natural orbitals for each occupied one, with an MP2 correction for more. The rest of the crystal stays in RPA+.", "known_error": "It missed 5 measured barriers in oxides by 0.46 eV on average (at worst 1.13 too low). A larger region or more virtual orbitals moved it by up to 0.03 eV in five simple closed-shell hops.", "barrier_eV": 1.0, "each_run_with_its_scf_and_rpa": ["35.0 minutes on 32 vCPUs, with 42 GiB", "29.3 minutes on 32 vCPUs, with 42 GiB"]}], "warnings_in_those_runs": {"correlation_precision": "With these settings, the correlated method runs partly below double precision."}, "structures": {"about": "r²SCAN's places in the smaller cell, in Å, of the atoms near the change, at the minimum and then at the saddle, where like atoms are paired by nearness. The saddle needn't lie beside the minimum, so the arrows needn't show a single hop, and an atom's periodic image may be nearer to the guest than the place that is shown. A star marks CCSD(T)'s region.", "unit_cell_ang": [[8.884, 0.0, 0.0], [0.0, 5.501, 0.0], [0.0, 0.0, 4.856]], "supercell_ang": [[8.884, -5.501, 0.0], [8.884, 5.501, 0.0], [0.0, -5.501, 9.712]], "atoms": ["P* 0.00 0.00 0.00 → 0.12 -0.62 1.31", "N* -1.68 1.00 -0.09 → -1.99 1.14 -0.15", "O* 0.54 -1.18 2.90 → 0.65 -0.93 3.21", "N* -2.01 -0.28 2.39 → -1.68 -0.26 2.18", "N* -1.32 -1.59 -0.11 → -1.42 -1.62 -0.17", "Si* -1.02 -1.50 3.12 → -0.95 -1.62 3.09", "O* 0.56 2.23 0.33 → 0.54 2.17 0.28", "Si* -2.35 -0.43 0.74 → -2.38 -0.38 0.55", "Si* -0.93 -1.49 -1.86 → -1.02 -1.49 -1.85", "Si* -1.01 2.47 0.70 → -1.03 2.40 0.58", "Si* -0.99 -3.18 0.68 → -0.97 -3.14 0.65", "O* 0.63 -1.51 -2.31 → 0.56 -1.16 -2.01", "N* 2.46 -1.63 -0.16 → 2.49 -1.63 -0.10", "Si* 2.12 -1.49 3.08 → 2.25 -1.48 3.16", "N -1.40 -2.99 2.33 → -1.35 -3.09 2.33", "O 0.56 -3.48 0.39 → 0.58 -3.53 0.34", "Si -2.20 1.23 -1.81 → -2.32 1.28 -1.83", "N 3.02 -0.25 2.29 → 3.08 -0.24 2.32", "N 2.99 1.11 -0.13 → 3.03 1.12 -0.11", "N -1.88 -0.25 -2.57 → -1.94 -0.24 -2.56", "Si 2.19 -1.55 -1.86 → 2.13 -1.49 -1.79", "Si 2.13 -3.14 0.63 → 2.14 -3.14 0.65"]}, "run_times": ["r²SCAN single point, in the DFT code, 2 runs (81 atoms): 7 to 8 s each on 16 vCPUs (AMD EPYC).", "HSE06 single point, in the DFT code, 2 runs (81 atoms): 26 to 30 s each on 16 vCPUs (AMD EPYC).", "RPA+ single point on r²SCAN's orbitals, in the DFT code, 2 runs (81 atoms): 450 to 465 s each on 32 vCPUs (AMD EPYC).", "RPA+ single point on HSE06's orbitals, in the DFT code, 2 runs (81 atoms): 592 to 637 s each on 32 vCPUs (AMD EPYC).", "CCSD(T) within RPA+ single point on HSE06's orbitals, in the DFT code, 2 runs (81 atoms): 1,761 to 2,104 s each on 32 vCPUs (AMD EPYC)."]}